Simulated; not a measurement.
{"formula": "Sc6N2S", "space_group": "C2/m", "property": "magnetic moments under pressure", "method": {"name": "r²SCAN, from cells of slightly less and more volume with the shape and atoms relaxed, at 0 K", "program": "dft", "known_error": "In our tests of r²SCAN on three strongly magnetic metals, the net moment's fall with pressure was within 12% of the measured one in two of them, but three times too small in YFe₂, and in 29 crystals whose d ln m/d ln V was 1 or more, another meta-GGA found no magnetic order in half, and typically differed by a factor of two in the rest."}, "caution": "The crystal's structure or ground state is in some doubt; see the notes after the results.", "structure": {"cell": {"a": 14.346, "b": 3.333, "c": 6.804, "beta": 102.25}, "sites": [["Sc", "4i", 0.1712, 0, 0.5658], ["Sc", "4i", 0.1767, 0, 0.1185], ["Sc", "4i", 0.4883, 0, 0.7268], ["N", "4i", 0.329, 0, 0.6601], ["S", "2a", 0, 0, 0]], "relaxed_in": "r²SCAN", "starting_structure": "a calculated one from the Alexandria database"}, "values": {"log_moment_slope_with_log_volume": 1.26, "hydrostatic_bulk_modulus_GPa": 85.5}, "ground_state": {"method": "r²SCAN", "program": "dft", "energy_above_hull_meV_per_atom": 101, "magnetic_order": "antiferromagnetic"}, "notes_on_the_results": {"notes": ["With 2% less and more volume (steps of 0.02 in ln V), and the shape and atoms relaxed, in the same magnetic order, the pressure changes by +1.80 and −1.62 GPa, which is a bulk modulus of 85.5 GPa. Each 1% of volume changes a by 0.25%, b by 0.29% and c by 0.48%, and the angles too.", "The integral of the spin density's size, which is 0.23 μB per atom, changes by −2.58% when squeezed and by +2.46% when stretched, so d ln m/d ln V is 1.26.", "The remaining notes are on the crystal's structure and ground state.", "Only some starts reach its moments, and DFT often gives such a metal moments that the real one lacks, so this one's may not be real."]}, "run_times": {"this_property": ["r²SCAN relaxation in a fixed cell, 9 runs (9 atoms, 648 k-points, spin-polarised): from 2.4 min (2 steps) to 5.4 min (5 steps) on 16 vCPUs (Intel Xeon), summing to 33 min."]}}